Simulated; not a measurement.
{"formula": "Li2SO4·H2O", "space_group": "P2_1", "property": "relaxed structure and ground state", "method": {"name": "revPBE+D3", "program": "dft", "in_general": "The crystal is relaxed with density functional theory in a plane-wave PAW code, using revPBE+D3, with spin. That is revPBE, a GGA functional, with the D3(BJ) correction for dispersion forces. DFT starts from a learned potential's guess (PET-MAD or PET-OMat) where that lies near the starting structure, and from the starting structure too where the guess goes far. A few collinear magnetic orders are tried wherever a moment survives, and the relaxation keeps the starting symmetry unless such an order lowers it. All this is at 0 K, for perfectly ordered crystals, without zero-point energy, spin–orbit coupling or a Hubbard U."}, "values": {"volume_Å3_per_atom": 9.97, "density_g_per_cm3": 2.13, "formation_energy_eV_per_atom": -1.617, "band_gap_eV": 6.07, "least_direct_gap_eV": 6.14, "magnetic_order": "none"}, "structure": {"cell": {"a": 5.401, "b": 4.788, "c": 8.038, "beta": 106.34}, "sites": [["Li", "2a", 0.058, -0.0044, 0.3934], ["Li", "2a", 0.1989, 0.5, 0.013], ["H", "2a", 0.4912, 1.0249, 0.311], ["H", "2a", 0.5171, 0.7164, 0.5316], ["S", "2a", 0.2193, -0.0016, 0.7939], ["O", "2a", 0.0476, 0.1062, 0.6255], ["O", "2a", 0.1263, 0.1095, 0.9402], ["O", "2a", 0.1985, 0.6845, 0.7921], ["O", "2a", 0.419, 1.0387, 0.4091], ["O", "2a", 0.4891, 0.0845, 0.8144]], "relaxed_in": "revPBE+D3", "starting_structure": "a measured one from the Crystallography Open Database", "before_relaxation": {"space_group": "P2_1", "cell": {"a": 5.454, "b": 4.857, "c": 8.173, "beta": 107.37}, "sites": [["Li", "2a", 0.0609, 0, 0.3943], ["Li", "2a", 0.1967, 0.5103, 0.0062], ["H", "2a", 0.4673, 0.9042, 0.3082], ["H", "2a", 0.4955, 0.643, 0.5634], ["S", "2a", 0.2076, 0.0134, 0.7922], ["O", "2a", 0.0662, 0.1273, 0.6217], ["O", "2a", 0.1003, 0.1364, 0.9217], ["O", "2a", 0.169, 0.7148, 0.7896], ["O", "2a", 0.4127, 0.9854, 0.397], ["O", "2a", 0.478, 0.0844, 0.8297]]}}, "measured": ["Measured at an unlisted temperature: a = 5.454 Å, b = 4.857 Å, c = 8.173 Å and β = 107.37° (Smith et al., The Journal of Chemical Physics, 1968; COD 1008190). The relaxed volume is 3.5% smaller. In the measured cell, the relaxed fractional coordinates put every atom but H within 0.31 Å of its measured place, and every H within 0.64 Å. A measured place of H is often rough, above all where it was found with X-rays, which hardly see H and put it too near the atom that it is bonded to."], "notes_on_the_results": {"notes": ["Relaxed Li₂SO₄·H₂O: space group P2_1, 20 atoms in the primitive cell, 9.97 Å³ per atom, 2.13 g/cm³", "Neighbours: Li1 and Li2 have 4 O at 1.90 to 1.98 Å [LiO₄ tetrahedron, angles 101 to 119°]. H1 has 1 O at 0.97 Å, and faces 1 O at 2.21 Å (O–H···O 143°). H2 has 1 O at 0.99 Å, and faces 1 O at 1.83 Å (O–H···O 175°). S has 4 O (1 at 1.48, 2 at 1.50 and 1 at 1.51 Å). O1, O2 and O3 have 1 S at 1.50 to 1.51 Å and 2 Li at 1.94 to 1.98 Å. O4 has 2 H at 0.97 and 0.99 Å (106° apart) and 1 Li at 1.93 Å. O5 has 1 S at 1.48 Å and 1 Li at 1.90 Å. The shortest Li–Li distance is 3.11 Å.", "DFT ends in this structure from a learned potential's guess, which lay near the starting structure.", "Formation energy: −1.617 eV per atom, from bcc Li (space group Im-3m), H₂ molecules, orthorhombic S₈ (space group Fddd) and O₂ molecules.", "Magnetism: no moments survive from a start with parallel spins.", "Band gap (revPBE+D3): 6.07 eV, indirect, from a point near k = (0, 0.43, 0) to Γ. The least direct gap is 6.14 eV, at Γ. Here k is in the reciprocal axes of the conventional cell."]}, "run_times": {"this_calculation": ["revPBE+D3 single point, 2 runs (20 atoms): 11 s (192 k-points) and 12 s (48 k-points, spin-polarised) on 4 vCPUs (AMD EPYC).", "revPBE+D3 relaxation (20 atoms, 48 k-points, 16 steps): 2.5 min on 4 vCPUs (AMD EPYC).", "revPBE+D3 single point with band energies (20 atoms, 48 k-points, bands at 120 k-points): 5 s on 16 vCPUs (AMD EPYC).", "revPBE+D3 single point with band energies (20 atoms, 48 k-points, bands at 19 k-points): 8 s on 4 vCPUs (AMD EPYC).", "s-dftd3, D3 dispersion energies at several volumes (20 atoms): 1 s on 4 vCPUs (AMD EPYC).", "Together these used 13 vCPU-minutes."]}}